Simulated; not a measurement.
{"formula": "Y3Mg3PdCuAg", "space_group": "P-6", "property": "orbital make-up of the electronic states", "method": {"name": "r²SCAN, with Löwdin's projections of the states", "program": "our DFT code", "known_error": "In our tests on 61 crystals, our DFT code and VASP agreed within 0.05 eV on a centre and 1 point on a share nine times in ten, but another choice of orbitals often changes a share by 10 to 60% of itself, and typically moves a centre by 0.1 eV, or by 0.3 for an early metal's d and 0.7 for a metal's p."}, "notes": ["Our DFT code projects the states on free atoms' orbitals, made orthogonal by Löwdin's method, and our own script averages over energy, so counts and shares are approximate.", "A shell's centre is the mean energy of the middle 80% of its filled states, over all its element's atoms, and its marks are the means around their 10% and 90% points. Its count includes its share of the bonds, so a formally empty shell has one too.", "Energies are from the Fermi level, and states are counted down to −12 eV, or −17 for Y 4d. A shell may have gaps between its marks, so its centre is a mean and needn't be a level. Weight in a distant band can pull a mark far out, and the centre too.", "Densities of states are of both spins, and are converged to about 5%, except beside narrow peaks and in dips. Those at the Fermi level are averaged over about 0.1 eV, so beside a steep edge they take in its tail.", "The d shell of Y is wide enough to take in part of the neighbours' states, so its weight in the filled states and at the Fermi level can be too high."], "caution": "Some of these results are doubtful; see the notes after them.", "values": {"filled_shells": {"Y 4d": {"electrons_per_atom": 2.3, "centre_eV": -1.73, "lower_mark_eV": -4.2, "upper_mark_eV": -0.2}, "Pd 4d": {"electrons_per_atom": 9.3, "centre_eV": -3.49, "lower_mark_eV": -3.9, "upper_mark_eV": -2.9}, "Cu 3d": {"electrons_per_atom": 9.8, "centre_eV": -3.14, "lower_mark_eV": -3.5, "upper_mark_eV": -2.9}, "Ag 4d": {"electrons_per_atom": 9.8, "centre_eV": -5.38, "lower_mark_eV": -5.5, "upper_mark_eV": -5.1}}, "states_at_the_fermi_level_per_eV_per_atom": 0.81, "mean_states_per_eV_per_atom_in_ranges_from_the_fermi_level": {"−1.5 to 0 eV": 0.51, "−0.3 to 0 eV": 0.85, "0 to 0.3 eV": 0.73, "0 to 1.5 eV": 0.66}, "shares_at_the_fermi_level_percent": {"Y 4d": 56, "Pd 4d": 2, "Cu 3d": 1, "Ag 4d": 1, "the rest": 41}, "states_at_the_fermi_level_per_eV_per_atom_of_its_element": {"Y 4d": 1.35, "Pd 4d": 0.12, "Cu 3d": 0.09, "Ag 4d": 0.051}}, "structure": {"cell": {"a": 7.56, "c": 4.03}, "sites": [["Y", "3j", 0.3193, 0.07, 0], ["Mg", "3k", 0.0939, 0.6658, 0.5], ["Pd", "1b", 0, 0, 0.5], ["Cu", "1c", "1/3", "2/3", 0], ["Ag", "1f", "2/3", "1/3", 0.5]], "relaxed_in": "r²SCAN", "starting_structure": "a calculated one from the Open Quantum Materials Database"}, "ground_state": {"method": "r²SCAN", "program": "our DFT code", "energy_above_hull_meV_per_atom": 0, "magnetic_order": "none"}, "notes_on_the_results": {"notes": ["Within 1.5 eV of the Fermi level the density of states, per eV and atom and averaged over about 0.1 eV, is highest (0.89) at −0.10 eV. Within 1.5 eV of the Fermi level it is lowest (0.24) at −1.15 eV.", "The rest of the states lies in shells that aren't named, such as most elements' outer s, or in no orbital, as between the atoms. At the Fermi level it is so large that the named shells are a poor description. Most metals' empty p shells aren't projected on, so their neighbours' counts and shares take in part of that weight."]}, "run_times": {"this_property": ["Our DFT code, r²SCAN single point with density of states (9 atoms, 324 k-points, 1,600-point k-mesh for the density of states): 28 s on 16 vCPUs (AMD EPYC)."]}}